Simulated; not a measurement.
{"formula": "Ta2As", "space_group": "Pnnm", "property": "electric field gradients and quadrupole couplings", "method": {"name": "r²SCAN", "program": "dft", "known_error": "In our tests on 74 crystals, 83 quadrupole couplings of various elements lay typically 10% from the measured ones, and within 25% four times in five, though small ones can be far off."}, "notes": ["The gradients are for atoms at rest. Vzz is the tensor's principal value of largest size. A coupling is the size of eQVzz/h, for the isotope's tabulated quadrupole moment Q (Stone, IAEA, INDC(NDS)-0833, 2021). A site's number counts its element's sites in the structure's order.", "Spin–orbit coupling is left out, which can move the gradients at and beside Ta. In our tests it moved some heavy elements' by next to nothing, and Bi's in Bi₂Se₃ by over half."], "caution": "Some of these results are doubtful; see the notes after them.", "structure": {"cell": {"a": 11.883, "b": 14.802, "c": 3.476}, "sites": [["Ta", "4g", 0.0274, 0.1099, 0], ["Ta", "4g", 0.0873, 0.5792, 0], ["Ta", "4g", 0.307, 0.7034, 0], ["Ta", "4g", 0.3585, 0.4776, 0], ["Ta", "4g", 0.386, 0.9279, 0], ["Ta", "4g", 0.4173, 0.2432, 0], ["As", "4g", 0.0768, 0.2962, 0], ["As", "4g", 0.1891, 0.8494, 0], ["As", "4g", 0.2524, 0.0816, 0]], "relaxed_in": "r²SCAN", "starting_structure": "a calculated one from the Materials Project"}, "values": {"sites": {"Ta1": {"Vzz_1e21_V_per_m2": -9.9, "asymmetry": 0.71, "isotope": "181Ta", "quadrupole_coupling_size_MHz": 759, "highest_NQR_line_MHz": 154}, "Ta2": {"Vzz_1e21_V_per_m2": -18.9, "asymmetry": 0.55, "isotope": "181Ta", "quadrupole_coupling_size_MHz": 1447, "highest_NQR_line_MHz": 300}, "Ta3": {"Vzz_1e21_V_per_m2": -13.5, "asymmetry": 0.06, "isotope": "181Ta", "quadrupole_coupling_size_MHz": 1038, "highest_NQR_line_MHz": 222}, "Ta4": {"Vzz_1e21_V_per_m2": -6.96, "asymmetry": 0.35, "isotope": "181Ta", "quadrupole_coupling_size_MHz": 534, "highest_NQR_line_MHz": 113}, "Ta5": {"Vzz_1e21_V_per_m2": 14.8, "asymmetry": 0.05, "isotope": "181Ta", "quadrupole_coupling_size_MHz": 1135, "highest_NQR_line_MHz": 243}, "Ta6": {"Vzz_1e21_V_per_m2": -6.42, "asymmetry": 0.07, "isotope": "181Ta", "quadrupole_coupling_size_MHz": 492, "highest_NQR_line_MHz": 105}, "As1": {"Vzz_1e21_V_per_m2": 3.7, "asymmetry": 0.27, "Vzz_axis": "towards a neighbouring Ta", "isotope": "75As", "quadrupole_coupling_size_MHz": 27.8, "highest_NQR_line_MHz": 14.1}, "As2": {"Vzz_1e21_V_per_m2": -1.33, "asymmetry": 0.82, "Vzz_axis": "towards a neighbouring Ta", "isotope": "75As", "quadrupole_coupling_size_MHz": 9.97, "highest_NQR_line_MHz": 5.52}, "As3": {"Vzz_1e21_V_per_m2": -5.07, "asymmetry": 0.72, "Vzz_axis": "along c", "isotope": "75As", "quadrupole_coupling_size_MHz": 38.1, "highest_NQR_line_MHz": 20.6}}}, "ground_state": {"method": "r²SCAN", "program": "dft", "energy_above_hull_meV_per_atom": 11, "magnetic_order": "none"}, "notes_on_the_results": {"notes": ["By Löwdin's projections, As1's p orbital along the axis of Vzz holds 1.23 electrons, and the two across it 1.23 each on average; As2's p orbital along the axis of Vzz holds 1.24 electrons, and the two across it 1.24 each on average; As3's p orbital along the axis of Vzz holds 1.24 electrons, and the two across it 1.21 each on average. These counts move charge from anions to cations, so they compare only between sites with like neighbours, and to about 0.03 electron. In our tests an imbalance of under 0.2 electron followed the gradient poorly.", "At Ta1, Ta2, Ta3, Ta4, Ta5 and Ta6, a coarser mesh of k-points may change the gradient by up to a quarter, or by 0.04 × 10²¹ V/m² where it is small.", "Where the asymmetry is near 1, Vzz's sign and axis say little."]}, "run_times": {"this_property": ["r²SCAN single point with electric field gradients, 2 runs (36 atoms): 31 s (108 k-points) and 38 s (192 k-points) on 16 vCPUs (AMD EPYC).", "r²SCAN single point (36 atoms, 168 k-points): 68 s on 16 vCPUs (AMD EPYC).", "Together these used 37 vCPU-minutes."]}}